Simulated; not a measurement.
{"material": "amorphous SiO₂/largely crystalline HfO₂ with an oxide layer of 75% P and 25% Ge", "family": "dipole layers between amorphous silica and largely crystalline hafnia", "design": {"dopant": "P", "codopant": "Ge", "share": 25}, "added_cations_1e14_per_cm2": {"Ge": 1.81, "P": 5.44}, "method": "Learned potentials made this structure. NEP89 quenched the two films, and PET-MAD relaxed them, and then, with every mass set to 25 u, melted the middle of the stack at 5000 K, held it at 3200 K for 4.5 ps, cooled it to 1400 K in 9 ps and then to 100 K, and relaxed it. r²SCAN at 500 eV (PAW, Γ point, dipole correction) then relaxed it for up to 12 steps, towards 0.12 eV/Å. Atoms tagged 0 stayed where the potentials put them, and those tagged 2 moved as one body. The undoped stacks' and crystalline oxides' values were calculated beforehand in the DFT code, with the same PAW files. A threshold shift is the vacuum step of a blank, which is the same stack with a layer of HfO₂, less this stack's. In trials with P alone, no chain of bonds joined the silica to the hafnia in 3 of 16 cells. The shift of such a cell is that of two separate faces with the oxide between them, and not of a bonded gate stack.", "check_against_measurements": "This method missed its check: for six elements, differences between mean shifts were 0.32 V off, where 0.25 was allowed and predicting no change gives 0.44. That supports a large change's direction, and not its size. The other quantities are unchecked. No measured shift was compared for Ge. No measured shift was compared for P.", "limits": "There is no silicon channel, gate metal or fixed charge, and the layer was put at the interface by hand. The potentials have no explicit long-range electrostatics. PET-MAD's energies favour large dipoles more than r²SCAN's do, so it probably exaggerates differences between layers. The slab's free faces can set its gap. The melt's height is fixed by an assumed volume for each oxide, which the added thickness mostly repeats.", "note": "This is one small glass. Its step scatters from glass to glass by 0.6 to 1.2 V, depending on the layer, so only the mean of many is a prediction. A state's shares are as the DFT code divides it among the atoms, and another division would give other shares.", "zero_of_the_shifts": "The blank only adds HfO₂ to HfO₂, which should shift nothing, yet its vacuum step lies 0.26 ± 0.05 V from that of the stack with no layer, for an unknown cause. So the zero of these shifts is unsure by about that much, and those from the blank were mostly more negative than the measured ones. This layer's mean shift is negative from the blank and positive from the stack with no layer, so the calculation doesn't show which way it moves a threshold.", "threshold_shift_of_all_cells_V": {"mean": -0.185, "standard_error": 0.107, "cells": 119, "mean_from_the_stack_with_no_layer": 0.08}, "left_out_of_the_mean_because": "the gap was under 0.2 eV", "r2SCAN": {"vacuum_step_hafnia_less_silica_eV": -1.512, "slab_gap_eV": 0.014, "highest_filled_state_shares": {"O": 0.96, "Si": 0.04, "Hf": 0.0, "P": 0.0, "Ge": 0.0}, "lowest_empty_state_shares": {"O": 0.84, "Si": 0.0, "Hf": 0.03, "P": 0.01, "Ge": 0.11}, "threshold_shift_V": -0.178, "largest_force_left_eV_per_angstrom": 0.071, "dopants": {"Ge": {"effective_coordination_number": 3.48, "oxygen_bond_angstrom": 1.858, "share_of_its_oxygens_on_Si": 0.0, "share_of_its_oxygens_on_Hf": 0.43}, "P": {"effective_coordination_number": 3.95, "oxygen_bond_angstrom": 1.535, "share_of_its_oxygens_on_Si": 0.21, "share_of_its_oxygens_on_Hf": 0.58}}, "Si_O_Si_bridges": 45, "oxygens_on_one_Si": 6, "O_O_bonds": 0}, "structure_from_the_learned_potentials": {"cell_angstrom": [10.5, 10.5, 30.0], "elements": "O O O O O O O O O Si O O Si Si O Si Si Si O O O O O O O Si O O O O O Si O O O O O O O O O O Si Si Si O Si O O O Si O O O Si Si O O Si Si Si O Si O Si Si O O Si O Si Si O Hf O O O O O O O Hf Hf O O O Hf Hf O Hf O O O Hf Hf O Hf O O O Hf O O O O O O Hf O O O O Hf O O Hf O Hf Hf O O O O Hf O Hf O O O O O Hf O Hf Hf O Hf Hf O Hf O Hf O O P O O O O O O P O Ge Ge O P O O O P O P O O O O O O O P", "tags": "100100010010101110101101110110001101111000110010000000101110111110110000222121121221112121122211111112121211212221111122122112111222221221222122111111111111111111111111111", "positions_angstrom": [[2.667, 5.568, 12.435], [7.977, 2.748, 6.887], [0.426, 9.484, 7.469], [1.527, 1.065, 13.866], [2.584, 2.646, 5.759], [4.185, 0.449, 6.22], [9.515, 9.741, 5.282], [1.603, 5.554, 9.89], [2.039, 4.202, 7.785], [7.746, 1.691, 8.082], [0.048, 10.085, 12.299], [6.371, 1.012, 7.625], [2.129, 1.018, 9.538], [0.568, 9.525, 5.842], [1.804, 7.769, 11.147], [5.214, 4.881, 9.714], [1.597, 6.206, 11.34], [9.56, 9.828, 8.257], [6.331, 10.33, 10.159], [1.297, 8.131, 5.345], [8.57, 6.204, 10.12], [3.536, 1.31, 10.371], [8.597, 4.931, 5.645], [6.645, 7.841, 9.974], [7.466, 2.13, 9.628], [1.414, 5.265, 13.461], [0.085, 3.268, 6.257], [6.1, 4.29, 12.976], [4.253, 8.663, 10.511], [8.351, 9.051, 7.501], [9.152, 0.88, 8.087], [5.559, 10.349, 6.878], [1.327, 6.336, 14.694], [8.582, 8.458, 11.752], [2.138, 6.81, 7.521], [0.909, 1.787, 10.178], [9.678, 9.54, 9.815], [5.806, 1.737, 11.76], [0.324, 5.761, 12.31], [9.245, 4.48, 8.229], [2.243, 1.184, 7.911], [7.773, 6.522, 7.596], [7.762, 7.29, 11.026], [1.361, 10.106, 13.202], [9.147, 3.828, 6.721], [1.614, 5.299, 5.462], [4.333, 2.312, 11.362], [8.038, 7.598, 5.26], [1.598, 0.23, 5.509], [6.657, 4.666, 8.856], [1.607, 3.85, 6.267], [4.051, 5.562, 8.779], [10.165, 6.702, 6.625], [6.602, 9.758, 5.738], [6.972, 1.136, 10.825], [1.216, 6.734, 6.186], [1.43, 3.744, 13.969], [2.7, 9.824, 12.348], [5.579, 9.024, 9.659], [2.69, 1.112, 6.342], [2.745, 9.062, 10.907], [2.05, 9.886, 9.73], [9.285, 9.856, 11.354], [3.481, 2.544, 12.754], [2.405, 2.422, 13.965], [8.066, 5.465, 8.777], [4.609, 3.537, 10.335], [8.291, 0.614, 11.613], [8.619, 6.443, 6.223], [5.19, 9.317, 8.11], [2.451, 5.576, 8.533], [8.099, 9.102, 5.889], [5.593, 3.944, 22.923], [4.124, 7.445, 24.31], [2.828, 2.198, 24.685], [4.9, 7.008, 20.045], [5.27, 9.194, 24.736], [2.734, 6.422, 18.652], [7.423, 7.886, 18.878], [8.123, 3.946, 22.733], [9.768, 6.313, 17.788], [6.71, 5.694, 23.214], [1.459, 2.198, 23.21], [1.616, 1.883, 20.961], [7.142, 5.617, 21.078], [9.764, 7.614, 15.374], [1.46, 9.196, 23.208], [8.315, 7.424, 16.998], [0.021, 2.194, 24.737], [5.55, 8.993, 19.48], [10.497, 3.972, 19.333], [2.829, 9.199, 24.683], [2.827, 5.701, 24.684], [4.123, 0.445, 24.313], [8.617, 4.035, 20.657], [4.312, 1.659, 20.237], [0.446, 2.046, 19.391], [4.209, 8.504, 15.243], [2.655, 0.166, 16.502], [9.58, 5.942, 20.537], [4.696, 5.949, 18.209], [2.874, 7.446, 22.726], [3.416, 9.413, 18.986], [5.268, 5.694, 24.736], [4.276, 9.252, 21.172], [8.078, 5.698, 24.69], [4.808, 4.222, 19.102], [5.6, 2.443, 18.97], [0.343, 3.947, 22.924], [7.027, 9.162, 21.101], [0.344, 7.447, 22.923], [0.022, 9.196, 24.736], [9.374, 7.446, 24.316], [7.662, 3.606, 18.893], [5.055, 8.07, 17.705], [3.279, 8.815, 16.952], [9.427, 2.129, 20.804], [3.058, 0.334, 20.598], [4.122, 3.944, 24.314], [8.124, 0.446, 22.731], [6.911, 2.273, 20.993], [8.08, 2.198, 24.691], [8.125, 7.445, 22.732], [0.655, 5.877, 19.134], [1.709, 6.033, 21.008], [6.711, 2.197, 23.216], [1.549, 9.132, 21.114], [8.903, 9.42, 17.22], [1.514, 7.926, 16.522], [2.873, 0.447, 22.727], [5.595, 0.447, 22.924], [9.376, 0.445, 24.314], [0.345, 0.446, 22.92], [1.459, 5.698, 23.21], [3.05, 7.501, 20.552], [5.27, 2.195, 24.74], [6.711, 9.196, 23.213], [7.962, 0.589, 20.53], [5.597, 7.445, 22.923], [9.373, 3.946, 24.317], [8.079, 9.199, 24.689], [8.113, 7.302, 20.648], [2.871, 3.947, 22.729], [0.021, 5.697, 24.738], [5.916, 5.672, 12.533], [6.466, 0.335, 19.173], [7.601, 1.026, 16.573], [5.311, 5.829, 11.064], [6.21, 3.295, 17.016], [8.625, 3.82, 16.522], [0.694, 7.997, 19.188], [7.407, 4.124, 17.401], [3.007, 2.415, 15.509], [8.578, 2.225, 15.332], [5.266, 7.104, 15.185], [9.552, 9.339, 20.541], [0.748, 7.699, 15.225], [1.168, 8.862, 14.274], [4.497, 5.907, 16.217], [5.075, 6.599, 13.46], [2.956, 1.628, 16.873], [1.879, 2.197, 17.81], [8.882, 0.431, 17.195], [9.972, 1.132, 16.352], [7.247, 6.483, 12.339], [4.315, 1.668, 17.526], [9.089, 0.949, 18.674], [0.969, 10.479, 19.238], [6.94, 7.413, 15.54], [7.063, 5.616, 17.539], [0.458, 9.247, 19.967]]}, "structure_after_r2SCAN": {"cell_angstrom": [10.5, 10.5, 30.0], "elements": "O O O O O O O O O Si O O Si Si O Si Si Si O O O O O O O Si O O O O O Si O O O O O O O O O O Si Si Si O Si O O O Si O O O Si Si O O Si Si Si O Si O Si Si O O Si O Si Si O Hf O O O O O O O Hf Hf O O O Hf Hf O Hf O O O Hf Hf O Hf O O O Hf O O O O O O Hf O O O O Hf O O Hf O Hf Hf O O O O Hf O Hf O O O O O Hf O Hf Hf O Hf Hf O Hf O Hf O O P O O O O O O P O Ge Ge O P O O O P O P O O O O O O O P", "tags": "100100010010101110101101110110001101111000110010000000101110111110110000222121121221112121122211111112121211212221111122122112111222221221222122111111111111111111111111111", "positions_angstrom": [[2.714, 5.542, 12.42], [7.977, 2.748, 6.887], [0.426, 9.484, 7.469], [1.628, 1.012, 13.847], [2.584, 2.646, 5.759], [4.185, 0.449, 6.22], [9.515, 9.741, 5.282], [1.608, 5.521, 9.891], [2.039, 4.202, 7.785], [7.746, 1.691, 8.082], [0.111, 10.114, 12.248], [6.371, 1.012, 7.625], [2.243, 0.945, 9.506], [0.568, 9.525, 5.842], [1.838, 7.738, 11.139], [5.22, 4.88, 9.684], [1.628, 6.174, 11.337], [9.56, 9.828, 8.257], [6.354, 10.322, 10.168], [1.297, 8.131, 5.345], [8.614, 6.192, 10.112], [3.658, 1.255, 10.274], [8.597, 4.931, 5.645], [6.708, 7.841, 9.972], [7.483, 2.131, 9.63], [1.463, 5.211, 13.434], [0.085, 3.268, 6.257], [5.89, 4.451, 13.117], [4.305, 8.591, 10.473], [8.351, 9.051, 7.501], [9.152, 0.88, 8.087], [5.559, 10.349, 6.878], [1.36, 6.265, 14.683], [8.629, 8.436, 11.776], [2.138, 6.81, 7.521], [1.046, 1.719, 10.233], [9.693, 9.529, 9.814], [5.865, 1.762, 11.752], [0.363, 5.714, 12.303], [9.245, 4.48, 8.229], [2.243, 1.184, 7.911], [7.773, 6.522, 7.596], [7.818, 7.275, 11.021], [1.454, 10.091, 13.11], [9.147, 3.828, 6.721], [1.614, 5.299, 5.462], [4.394, 2.287, 11.294], [8.038, 7.598, 5.26], [1.598, 0.23, 5.509], [6.657, 4.666, 8.856], [1.607, 3.85, 6.267], [4.051, 5.562, 8.779], [10.165, 6.702, 6.625], [6.602, 9.758, 5.738], [7.016, 1.123, 10.818], [1.216, 6.734, 6.186], [1.481, 3.684, 13.931], [2.782, 9.856, 12.234], [5.626, 9.008, 9.642], [2.69, 1.112, 6.342], [2.805, 8.997, 10.859], [2.116, 9.83, 9.673], [9.319, 9.838, 11.355], [3.489, 2.513, 12.627], [2.485, 2.384, 13.879], [8.066, 5.465, 8.777], [4.631, 3.526, 10.291], [8.328, 0.597, 11.613], [8.619, 6.443, 6.223], [5.19, 9.317, 8.11], [2.451, 5.576, 8.533], [8.099, 9.102, 5.889], [5.802, 4.281, 22.635], [4.332, 7.781, 24.023], [3.036, 2.534, 24.398], [5.146, 7.334, 19.805], [5.478, 9.531, 24.448], [2.979, 6.944, 18.327], [7.619, 8.22, 18.601], [8.331, 4.282, 22.445], [9.822, 6.59, 17.603], [6.918, 6.031, 22.926], [1.667, 2.534, 22.923], [1.811, 2.233, 20.666], [7.374, 5.952, 20.761], [9.824, 7.679, 15.117], [1.669, 9.533, 22.92], [8.417, 7.7, 16.714], [0.23, 2.531, 24.449], [5.812, 9.322, 19.187], [10.698, 4.317, 19.057], [3.037, 9.536, 24.395], [3.035, 6.037, 24.397], [4.332, 0.781, 24.025], [8.844, 4.387, 20.393], [4.531, 2.035, 20.16], [0.621, 2.388, 19.11], [4.171, 8.748, 15.087], [2.749, 0.26, 16.499], [9.828, 6.274, 20.319], [4.968, 6.246, 17.993], [3.082, 7.783, 22.438], [3.603, 9.656, 18.849], [5.476, 6.03, 24.448], [4.52, 9.628, 20.883], [8.286, 6.034, 24.402], [4.941, 4.52, 18.882], [5.774, 2.739, 18.831], [0.552, 4.283, 22.636], [7.239, 9.481, 20.808], [0.553, 7.783, 22.635], [0.23, 9.533, 24.448], [9.582, 7.782, 24.028], [7.866, 3.936, 18.629], [5.258, 8.376, 17.458], [3.334, 8.85, 16.879], [9.619, 2.448, 20.503], [3.229, 0.723, 20.347], [4.33, 4.28, 24.026], [8.332, 0.782, 22.444], [7.116, 2.609, 20.699], [8.288, 2.534, 24.403], [8.333, 7.781, 22.444], [0.841, 6.231, 18.866], [1.948, 6.352, 20.668], [6.919, 2.533, 22.928], [1.759, 9.434, 20.829], [9.085, 9.705, 16.851], [1.525, 8.02, 16.362], [3.081, 0.783, 22.439], [5.804, 0.783, 22.636], [9.584, 0.781, 24.027], [0.553, 0.782, 22.632], [1.667, 6.034, 22.922], [3.31, 7.826, 20.317], [5.478, 2.532, 24.453], [6.92, 9.532, 22.925], [8.185, 0.913, 20.267], [5.806, 7.782, 22.635], [9.582, 4.282, 24.03], [8.287, 9.535, 24.401], [8.354, 7.627, 20.369], [3.079, 4.283, 22.442], [0.229, 6.033, 24.45], [5.861, 5.78, 12.497], [6.67, 0.676, 18.914], [7.725, 1.294, 16.286], [5.312, 5.839, 11.02], [6.327, 3.539, 16.823], [8.712, 4.082, 16.222], [0.757, 8.339, 18.916], [7.525, 4.385, 17.156], [3.257, 2.406, 15.332], [8.646, 2.498, 15.082], [5.308, 7.418, 14.976], [9.757, 9.722, 20.323], [0.822, 7.694, 15.064], [1.316, 8.741, 14.036], [4.58, 6.217, 16.034], [5.079, 6.884, 13.269], [3.123, 1.728, 16.742], [2.034, 2.45, 17.553], [9.036, 0.713, 16.878], [10.071, 1.468, 15.991], [7.281, 6.41, 12.299], [4.445, 1.804, 17.466], [9.282, 1.226, 18.346], [1.175, 10.814, 18.99], [6.984, 7.748, 15.294], [7.163, 5.886, 17.241], [0.647, 9.59, 19.717]]}, "run_times": ["melt and quench of 2 cells with the learned potential PET-MAD, 64 runs (171 atoms): 2,592 to 8,457 s each on 4 vCPUs (AMD EPYC, Intel Xeon).", "r²SCAN relaxation, 127 runs (171 atoms): 116 to 1,870 s each on 16 vCPUs (AMD EPYC, Intel Xeon).", "HSE06 single point, 4 runs (171 atoms): 499 to 594 s each on 16 vCPUs (AMD EPYC)."]}